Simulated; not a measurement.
{"formula": "MnCu3Au12", "space_group": "P4/mmm", "property": "magnetic ground state among collinear orders", "method": {"name": "r²SCAN", "program": "dft", "known_error": "On metals of V to Ni other than oxides and halides in our tests, it told rightly whether a magnet has a net moment or is an antiferromagnet in 82 of 96, made strong magnets' net moments 14% too large on average, and gave moments to 13 of 22 that have no magnetic order. Its competing phases and elements may have used any of our builds. Put on one zero, their energies agreed within 0.13 meV per atom in nine of ten, but about one magnetic run in fifty ended in another state."}, "notes": ["The moments are spins alone, and a site's is that within a sphere whose radius is about 0.4 of its atom's shortest bond.", "The values with spin–orbit coupling rest on a further run, with no atom moved and the spins started along c. All the others leave it out.", "Plain r²SCAN's moments in the antiferromagnetic metals that we tested were about right where the measured ones are large, but 1 to 2 μB too high where those are about 2 μB or less. Plain r²SCAN also gives moments, small or large, to many metals that have no magnetic order."], "caution": "Some of these results are doubtful; see the notes after them.", "structure": {"cell": {"a": 4.039, "c": 16.034}, "sites": [["Mn", "1a", 0, 0, 0], ["Cu", "1b", 0, 0, 0.5], ["Cu", "2g", 0, 0, 0.2538], ["Au", "1c", 0.5, 0.5, 0], ["Au", "1d", 0.5, 0.5, 0.5], ["Au", "2h", 0.5, 0.5, 0.2524], ["Au", "4i", 0, 0.5, 0.1281], ["Au", "4i", 0, 0.5, 0.3764]], "relaxed_in": "r²SCAN", "starting_structure": "a calculated one from the Alexandria database"}, "values": {"magnetic_order": "antiferromagnetic", "kind_of_order_is_decided_in_this_method": true, "net_moment_μB_per_formula_unit": 0.0, "site_moments_μB": {"Mn": [4.37, -4.37]}, "with_spin_orbit": {"sizes_of_spin_moments_μB": {"Mn": 4.36}}, "without_it_on_the_same_k_points": {"sizes_of_spin_moments_μB": {"Mn": 4.37}}, "list_of_orders": [{"order": "the ground state's order (spins opposed in half of the Mn–Mn pairs at 4.02 Å and all at 16.16 Å)", "energy_meV_per_magnetic_atom": -31}, {"order": "spins opposed in half of the Mn–Mn pairs at 4.02 Å and none at 16.16 Å", "energy_meV_per_magnetic_atom": -27}, {"order": "spins opposed in none of the Mn–Mn pairs at 4.02 Å and all at 16.16 Å", "energy_meV_per_magnetic_atom": -3.6}, {"order": "parallel spins", "energy_meV_per_magnetic_atom": 0}, {"order": "spins opposed in all of the Mn–Mn pairs at 4.02 Å and none at 16.16 Å", "energy_meV_per_magnetic_atom": 12.7}]}, "ground_state": {"method": "r²SCAN", "program": "dft", "energy_above_hull_meV_per_atom": 24}, "notes_on_the_results": {"notes": ["By their coarse meshes of k-points, the list's energies can be several meV off.", "Spins are opposed in half of the Mn–Mn pairs at 4.04 Å and in all at 5.71 Å. The spins form alternating (101) layers, 3.9 Å apart.", "This is the lowest state found from six collinear starts. The list's distances and energies, per Mn, are from rougher runs with fewer k-points, on the structure relaxed from parallel spins. With the two compared states relaxed and with the full k-points, this state lies 4.3 meV per Mn below parallel spins. The list leaves out further states, from +22 up.", "In its magnetic order, a distortion strains the crystal by up to 0.6%, which is averaged out in the structure that is given.", "The list's differences are far larger than the final runs', so its states probably have other fillings of the orbitals, and those differences aren't couplings of the spins."]}}